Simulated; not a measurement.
{"formula": "BaCa2Ga2Al3", "space_group": "P6_3/mmc", "property": "orbital make-up of the electronic states", "method": {"name": "r²SCAN, with Löwdin's projections of the states", "program": "our DFT code", "known_error": "In our tests on 61 crystals, our DFT code and VASP agreed within 0.05 eV on a centre and 1 point on a share nine times in ten, but another choice of orbitals often changes a share by 10 to 60% of itself, and typically moves a centre by 0.1 eV, or by 0.3 for an early metal's d and 0.7 for a metal's p."}, "notes": ["Our DFT code projects the states on free atoms' orbitals, made orthogonal by Löwdin's method, and our own script averages over energy, so counts and shares are approximate.", "A shell's centre is the mean energy of the middle 80% of its filled states, over all its element's atoms, and its marks are the means around their 10% and 90% points. Its count includes its share of the bonds, so a formally empty shell has one too.", "Energies are from the Fermi level, and states are counted down to −17 eV. A shell may have gaps between its marks, so its centre is a mean and needn't be a level. Weight in a distant band can pull a mark far out, and the centre too.", "Densities of states are of both spins, and are converged to about 5%, except beside narrow peaks and in dips. Those at the Fermi level are averaged over about 0.1 eV, so beside a steep edge they take in its tail.", "The rest of the states lies in shells that aren't named, such as most elements' outer s, or in no orbital, as between the atoms. Most metals' empty p shells aren't projected on, so their neighbours' counts and shares take in part of that weight.", "The empty d shells of Ba and Ca are projected on for the shares, and not for the counts.", "The d shells of Ba and Ca are wide enough to take in part of the neighbours' states, so their weight at the Fermi level can be too high.", "These states are calculated without spin–orbit coupling, which would split Ba 5p."], "structure": {"cell": {"a": 5.673, "c": 13.923}, "sites": [["Ba", "2a", 0, 0, 0], ["Ca", "4f", "1/3", "2/3", 0.1261], ["Ga", "4f", "1/3", "2/3", 0.6016], ["Al", "6h", 0.8377, 0.6754, 0.25]], "relaxed_in": "r²SCAN", "starting_structure": "a calculated one, made by putting other elements into a structure from the Materials Project or the Crystallography Open Database and relaxing it with the learned potential PET-OMat"}, "values": {"filled_shells": {"Ba 5p": {"electrons_per_atom": 5.9, "centre_eV": -14.19, "lower_mark_eV": -14.3, "upper_mark_eV": -13.9}, "Ga 4s": {"electrons_per_atom": 1.4, "centre_eV": -5.86, "lower_mark_eV": -8.8, "upper_mark_eV": -2.6}, "Ga 4p": {"electrons_per_atom": 2.9, "centre_eV": -2.05, "lower_mark_eV": -5.3, "upper_mark_eV": -0.5}, "Al 3p": {"electrons_per_atom": 2.5, "centre_eV": -3.04, "lower_mark_eV": -7.2, "upper_mark_eV": -0.7}}, "states_at_the_fermi_level_per_eV_per_atom": 0.31, "mean_states_per_eV_per_atom_in_ranges_from_the_fermi_level": {"−1.5 to 0 eV": 0.47, "−0.3 to 0 eV": 0.33, "0 to 0.3 eV": 0.37, "0 to 1.5 eV": 0.44}, "shares_at_the_fermi_level_percent": {"Ca 3d": 29, "Al 3p": 27, "Ga 4p": 27, "Ba 5d": 7, "Ga 4s": 1, "the rest": 9}, "states_at_the_fermi_level_per_eV_per_atom_of_its_element": {"Ba 5d": 0.17, "Ca 3d": 0.36, "Ga 4s": 0.016, "Ga 4p": 0.33, "Al 3p": 0.22}}, "ground_state": {"method": "r²SCAN", "program": "our DFT code", "energy_above_hull_meV_per_atom": 0, "magnetic_order": "none"}, "notes_on_the_results": {"notes": ["Within 1.5 eV of the Fermi level the density of states, per eV and atom and averaged over about 0.1 eV, is highest (0.68) at the lower end of that range. Within 1.5 eV of the Fermi level it is lowest (0.31) at the Fermi level."]}, "run_times": {"this_property": ["Our DFT code, r²SCAN single point with density of states, 2 runs (16 atoms, 147 k-points, 980-point k-mesh for the density of states): 20 to 22 s each on 16 vCPUs (AMD EPYC).", "Of these, the runs added for the analysis of the shells (methods run: r²SCAN) used 5.3 vCPU-minutes.", "Of these, the runs added for the analysis of the Fermi level (methods run: r²SCAN) used 5.9 vCPU-minutes.", "A calculation may also rest on runs that weren't added for it."]}}